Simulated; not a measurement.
{"property": "core-level binding energies and their shifts (XPS)", "molecule": "BCl3", "molecule_name": "boron trichloride", "structure_from": "One conformer of a single free molecule, which r²SCAN+rVV10 in our DFT code relaxed from the learned potential OrbMol's. Some such vapours are largely dimers, and some of these compounds may never have been made.", "series": ["Core levels of chlorinating gases, as free molecules, changing the gas", "Core levels of compounds of B, as free molecules, changing the ligands", "Core levels of the compounds MCl3, as free molecules, changing the central atom M"], "definition": "A binding energy is the energy that takes one electron out of that atom's core shell, with the other electrons relaxed and the nuclei held, as in the main line of an X-ray photoelectron spectrum (XPS). It counts from the vacuum level. A shift is this line less the other, so that a positive one is a higher binding energy. Its initial-state part is the change in the depth of the shell's Kohn–Sham level without a hole, and its final-state part is the rest, which is negative where the hole is better screened. Satellites, multiplets and vibrations are left out.", "method": "Plane-wave PAW DFT in VASP 6.6.1, in r²SCAN, HSE06, RPBE and PBEsol, all on that one structure, with a cutoff of 450 eV, real-space projectors, Gaussian smearing of 0.05 eV and a cube 14 Å wide, with the Coulomb kernel cut off. The PAW files are B and Cl_GW. Each energy is the difference of two self-consistent total energies, with and without the hole (ΔSCF). The hole is spherical and has no spin, and the rest of the core is frozen. The runs have no spin. The electron leaves the molecule. With a hole the bands' fillings are held, with few or no empty bands, so VASP's warnings of too few bands and of their order are expected. The energy is minimised until a step gains under 3 meV, or for at most 40 steps (twice, if those still gain over 30), in PBEsol from the ground state's orbitals, and then in each other functional from the last one's. That aims at the state which grows out of the ground state, though where the hole pulls an empty level down, electrons can drift into it. Charges are Bader's, from critic2, and count the hole's own. They're only a rough guide to a shift, since a hole makes its atom's basin swell, and the border between two atoms of one element moves easily.", "scale": "The calculation gives only differences, so each functional is made to match one measured line of each element, which no shift depends on: B 1s at 199.98 eV in BCl3 gas (as given by Beach, 1985); Cl 2p3/2 at 207.39 eV in HCl gas (as given by Beach, 1985).", "known_errors": "Our lab check was on free molecules. r²SCAN missed 90 measured shifts between two gases or two atoms of one by 0.14 eV on average, or 7% of their mean size (HSE06 by 0.16 eV, RPBE by 0.21 eV and PBEsol by 0.17 eV), and by 0.8 at most, and had the right sign in 86 of the 86 of 0.2 eV or more. That met our own marks. On the molecules by which we chose the PAW files, r²SCAN's shifts differed on average from those of all-electron PySCF, whose whole core relaxes, by 0.10 eV for B (3%; 5 molecules; 0.12 eV in the final-state part alone) and 0.09 eV for Cl (3%; 7 molecules; 0.03 eV in the final-state part alone). A line also depends on its structure: bonds 0.02 Å shorter moved one molecule's Hf 4f by 0.22 eV.", "second_code": "PySCF repeated the shifts on the same structures, also with a spherical hole that has no spin, but always in the line's own shell, and with the whole core relaxed. Its r²SCAN has all electrons, scalar relativity (X2C), and Dyall's triple-zeta basis, with its core functions on the hole's atom. That missed 84 of our check's measured shifts by 0.14 eV on average, or 7%, where VASP's r²SCAN missed them by 0.13. Its CCSD(T) correlates the valence of a Hartree–Fock state, in which our own script holds the hole as a fixed potential. It has no relativity, and def2-TZVP, which is uncontracted on the hole's atom. That missed 59 of our check's measured shifts by 0.07 eV on average, or 3%, where VASP's r²SCAN missed them by 0.10.", "lines": [{"line": "B 1s", "atom": "B1", "which_is": "B bonded to 3 Cl", "atoms_like_it_with_itself": 1, "bond_lengths_ang": {"Cl": [1.74, 1.74, 1.74]}, "binding_energy_eV": {"r²SCAN": 199.98, "HSE06": 199.98, "RPBE": 199.98, "PBEsol": 199.98}, "in_r²SCAN": {"bader_charge_without_and_with_the_hole_e": [2.07, 0.66]}}, {"line": "Cl 2p3/2", "atom": "Cl2", "which_is": "Cl bonded to B", "atoms_like_it_with_itself": 3, "bond_lengths_ang": {"B": [1.74]}, "binding_energy_eV": {"r²SCAN": 206.88, "HSE06": 206.89, "RPBE": 206.78, "PBEsol": 206.87}, "shifts": [{"from": "free HCl's Cl bonded to H", "eV": {"r²SCAN": -0.51, "HSE06": -0.5, "RPBE": -0.61, "PBEsol": -0.52}, "initial-state_part_in_r²SCAN_eV": 0.41, "final-state_part_in_r²SCAN_eV": -0.92}], "that_shift_in_PySCF": {"eV": {"r²SCAN": -0.49, "CCSD(T)": -0.43}}, "in_r²SCAN": {"bader_charge_without_and_with_the_hole_e": [-0.69, 0.07]}}], "agreement_of_the_functionals": {"shifts_whose_sign_they_agree_on": 1, "shifts_whose_sign_they_disagree_on": 0, "their_mean_span": "0.11 eV, or 21% of the shifts' mean size"}, "structure": {"about": "In Å. The atoms with lines are numbered.", "atoms": ["B1 0.00 0.00 0.00", "Cl2 0.90 -0.11 1.49", "Cl -1.65 -0.53 -0.06", "Cl 0.76 0.64 -1.43"]}, "run_times": ["a molecule's ground state and core hole in PySCF, in r²SCAN, 2 runs (4 atoms): 45 to 46 s each on 16 vCPUs (AMD EPYC, Intel Xeon).", "a molecule's ground state and core hole in PySCF, in CCSD(T), 2 runs (4 atoms): 81 to 110 s each on 16 vCPUs (Intel Xeon)."]}